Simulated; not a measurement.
{"formula": "Rh4AgZn5", "space_group": "P4/mmm", "property": "Bader charges", "method": {"name": "r²SCAN, with Bader's analysis of the density", "program": "our DFT code", "known_error": "In our tests on over 100 crystals, our DFT code's and VASP's mean charges of an element differed by 0.01 e in the median, and by about 0.3 e at most, in perchlorates, where our DFT code's match a calculation with all the electrons."}, "notes": ["Sites are numbered by element in the order of the structure's list, and are given only where an element's atoms differ by 0.05 e or more.", "A Bader charge is not an oxidation state: in a salt it's usually smaller, and in an alloy it also counts how the atoms share the space.", "Our own script averages the atoms' charges, and gives any maximum of the density on a bond between two like atoms of a non-metal or metalloid to those atoms.", "Electrons between the atoms, as in an electride, count as an atom's unless the density has a maximum there."], "structure": {"cell": {"a": 3.031, "c": 14.932}, "sites": [["Rh", "2g", 0, 0, 0.2048], ["Rh", "2g", 0, 0, 0.4023], ["Ag", "1a", 0, 0, 0], ["Zn", "1d", 0.5, 0.5, 0.5], ["Zn", "2h", 0.5, 0.5, 0.1137], ["Zn", "2h", 0.5, 0.5, 0.3052]], "relaxed_in": "r²SCAN", "starting_structure": "a calculated one from the Alexandria database"}, "values": {"mean_charges_e": {"Rh": -0.5, "Ag": -0.2, "Zn": 0.44}, "charges_of_unlike_sites_e": {"Rh1": -0.53, "Rh2": -0.47, "Zn1": 0.47, "Zn2": 0.4, "Zn3": 0.46}, "mean_basin_volumes_Å3": {"Rh": 16.3, "Ag": 17.2, "Zn": 10.9}}, "ground_state": {"method": "r²SCAN", "program": "our DFT code", "energy_above_hull_meV_per_atom": 23, "magnetic_order": "none"}, "run_times": {"this_property": ["Our DFT code, r²SCAN single point with Bader charges (10 atoms, 676 k-points): 29 s on 4 vCPUs (AMD EPYC)."]}}